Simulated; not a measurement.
{"formula": "SrBeGeO4", "space_group": "I-4", "property": "effective masses", "method": {"name": "r²SCAN without spin–orbit coupling or phonons, as the bare bands' conductivity masses, averaged over each edge's carriers at 300 K", "program": "The DFT code and BoltzTraP2 26.3.1", "known_error": "We have no test on bands as narrow as its holes', whose masses depend strongly on the functional, and whose real carriers often hop as small polarons, while in our tests the electrons' masses of 12 semiconductors were 8% off HSE06's."}, "notes": ["A carrier's mass is the harmonic mean over directions.", "The distance to the next band is the least at one k-point, among the states within 0.1 eV of the edge.", "Coordinates of k are in the reciprocal axes of the conventional cell.", "The remaining notes are on the crystal's structure and ground state.", "The gap in r²SCAN is typically 20 to 30% too narrow, by our tests."], "structure": {"cell": {"a": 5.146, "c": 7.005}, "sites": [["Sr", "2a", 0, 0, 0], ["Be", "2c", 0, 0.5, 0.25], ["Ge", "2b", 0, 0, 0.5], ["O", "8g", 0.1287, 0.2521, 0.361]], "relaxed_in": "r²SCAN", "starting_structure": "a calculated one from the Alexandria database"}, "values": {"electron_mass_mₑ": 0.46, "electron_masses_by_direction_mₑ": {"in the ab plane": 0.48, "along c": 0.44}, "electron_density_of_states_mass_mₑ": 0.46, "effective_density_of_conduction_states_at_300_K_per_cm3": 7.7e+18, "conduction_bottom_at": "Γ", "distance_to_the_next_conduction_band_eV": 3.05, "hole_mass_mₑ": 4.6, "hole_masses_by_direction_mₑ": {"in the ab plane": 4.7, "along c": 4.5}, "hole_density_of_states_mass_mₑ": 11, "effective_density_of_valence_states_at_300_K_per_cm3": 9.6e+20, "valence_top_at": "near k = (0.13, 0.12, 0)", "distance_to_the_next_valence_band_eV": 0.0}, "ground_state": {"method": "r²SCAN", "program": "dft", "energy_above_hull_meV_per_atom": 18, "magnetic_order": "none"}, "run_times": {"this_property": ["r²SCAN single point with band energies, 6 runs (7 atoms, 5×5×5 k-mesh): from 5 s (bands at 1 k-point) to 37 s (bands at 320 k-points) on 4 vCPUs (Intel Xeon), summing to 2.0 min.", "BoltzTraP2, band interpolation and Boltzmann transport (7 atoms, 4 bands, 598 irreducible k-points): 8 s on 4 vCPUs (AMD EPYC).", "Together these used 8.5 vCPU-minutes."]}}